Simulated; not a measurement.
{"formula": "Sr2Pd4PtSn3", "space_group": "P-4m2", "property": "electric field gradients and quadrupole couplings", "method": {"name": "r²SCAN", "program": "our DFT code", "known_error": "These runs use's own PAW data, which differ from the ground state's."}, "notes": ["The gradients are for atoms at rest. Vzz is the tensor's principal value of largest size. A coupling is the size of eQVzz/h, for the isotope's tabulated quadrupole moment Q (Stone, IAEA, INDC(NDS)-0833, 2021). A site's number counts its element's sites in the structure's order.", "Spin–orbit coupling is left out, which can move the gradients at and beside Pt and Sn. In our tests it moved some heavy elements' by next to nothing, and Bi's in Bi₂Se₃ by over half.", "We haven't compared a gradient at Pt with measurement, so the known error doesn't cover it."], "caution": "Some of these results are doubtful; see the notes after them.", "values": {"sites": {"Sr": {"Vzz_1e21_V_per_m2": 1.38, "asymmetry": 0.39, "isotope": "87Sr", "quadrupole_coupling_size_MHz": 10.2, "highest_NQR_line_MHz": 1.67}, "Pd1": {"Vzz_1e21_V_per_m2": 2.41, "asymmetry": 0.0, "isotope": "105Pd", "quadrupole_coupling_size_MHz": 38.5, "highest_NQR_line_MHz": 11.6}, "Pd2": {"Vzz_1e21_V_per_m2": 2.4, "asymmetry": 0.0, "isotope": "105Pd", "quadrupole_coupling_size_MHz": 38.2, "highest_NQR_line_MHz": 11.5}, "Pd3": {"Vzz_1e21_V_per_m2": 3.53, "asymmetry": 0.02, "isotope": "105Pd", "quadrupole_coupling_size_MHz": 56.3, "highest_NQR_line_MHz": 16.9}, "Pt": {"Vzz_1e21_V_per_m2": -1.64, "asymmetry": 0.0, "Vzz_axis": "along c"}, "Sn1": {"Vzz_1e21_V_per_m2": -13.2, "asymmetry": 0.0}, "Sn2": {"Vzz_1e21_V_per_m2": -4.67, "asymmetry": 0.14}}}, "structure": {"cell": {"a": 4.441, "c": 11.284}, "sites": [["Sr", "2g", 0, 0.5, 0.2632], ["Pd", "1a", 0, 0, 0], ["Pd", "1b", 0.5, 0.5, 0], ["Pd", "2g", 0, 0.5, 0.6399], ["Pt", "1c", 0.5, 0.5, 0.5], ["Sn", "1d", 0, 0, 0.5], ["Sn", "2g", 0, 0.5, 0.8723]], "relaxed_in": "r²SCAN", "starting_structure": "a calculated one from the Alexandria database"}, "ground_state": {"method": "r²SCAN", "program": "our DFT code", "energy_above_hull_meV_per_atom": 80, "magnetic_order": "none"}, "notes_on_the_results": {"notes": ["By Löwdin's projections in our DFT code, Pt's d orbitals hold 9.16 electrons, and dxy + dx²−y² − (dxz + dyz)/2 − dz² is −0.08, with z along the axis of Vzz. These counts move charge from anions to cations, so they compare only between sites with like neighbours, and to about 0.03 electron. A positive imbalance makes Vzz more positive, but uneven p orbitals, which aren't counted, often outweigh it.", "The gradient at Pd1, Pd2, Pd3 and Pt is what is left of large parts that cancel. In our repeats of gradients over 0.3 × 10²¹ V/m² that passed our other checks, our DFT code's and VASP's sizes differed by over a quarter at 3 of 36 sites of Pd.", "At Sr, Pd1, Pd2, Pd3, Sn1 and Sn2, a coarser mesh of k-points may change the gradient by up to a quarter, or by 0.04 × 10²¹ V/m² where it is small."]}, "run_times": {"this_property": ["Our DFT code, r²SCAN single point with electric field gradients (10 atoms, 1,690 k-points): 81 s on 4 vCPUs (Intel Xeon).", "Our DFT code, r²SCAN single point with electric field gradients on a coarser k-mesh as a check (10 atoms, 784 k-points): 82 s on 4 vCPUs (Intel Xeon).", "Our DFT code, r²SCAN single point (10 atoms, 384 k-points): 45 s on 4 vCPUs (AMD EPYC).", "Together these used 14 vCPU-minutes."]}}